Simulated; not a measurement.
{"formula": "TlBa2PaO6", "space_group": "C2/m", "property": "refractive index and optical absorption", "method": {"name": "r²SCAN by independent particles, moved to HSE06's gap, without excitons, local fields, phonons or spin–orbit coupling", "program": "dft", "known_error": "In our tests on 54 crystals with direct gaps over 1.2 eV, it missed the refractive index measured below the gap by 3% on average, while Abbe numbers were about a quarter too high, and absorption near the edge was often only half the measured."}, "notes": ["If p, d or f levels of Tl and Pa form a band edge, spin–orbit coupling mixes them, which can brighten a weak or forbidden transition, though not one that parity forbids, and can shrink the spread between polarisations. r²SCAN misplaces the f levels of Pa, so the transitions from or to them are unreliable.", "The onsets share the error of HSE06's gap. In our three tests on gaps that end in an empty f level, HSE06 without spin–orbit coupling lay 0 to 1.1 eV above the measured optical gap.", "Coordinates of k are in the reciprocal axes of the conventional cell.", "The remaining notes are on the crystal's structure and ground state.", "Few compounds of Pa have been made, so a missing competing phase is likelier than usual.", "Where empty 5f levels set the gap, that in r²SCAN can be far narrower than a hybrid functional's, and we haven't tested it against measurement.", "With spin–orbit coupling a gap in r²SCAN is usually too narrow, so it needn't be nearer the real one than the gap without."], "caution": "Some of these results are doubtful; see the notes after them.", "values": {"refractive_index_at_long_wavelengths": 2.07, "electronic_permittivity": 4.29, "refractive_index_at_589_nm": 2.13, "refractive_index_at_589_nm_by_polarisation": {"along b": 2.12, "nearly perpendicular to the bc plane": 2.12, "at 4° from c": 2.14}, "birefringence_at_long_wavelengths": 0.025, "birefringence_at_589_nm": 0.027, "abbe_number": 27, "onset_of_direct_absorption_at_1_per_μm_eV": 4.19, "onset_above_band_gap_eV": 0.27, "onset_of_direct_absorption_at_10_per_μm_eV": 4.43, "direct_absorption_at_589_nm_per_μm": 0, "efficiency_of_an_ideal_solar_cell_0.5_μm_thick_by_direct_absorption_percent": 0.0}, "structure": {"cell": {"a": 10.681, "b": 6.156, "c": 6.221, "beta": 125.5}, "sites": [["Tl", "2a", 0, 0, 0], ["Ba", "4i", 0.251, 0, 0.7583], ["Pa", "2d", 0, 0.5, 0.5], ["O", "4i", 0.2567, 0, 0.331], ["O", "8j", 0.0407, 0.2554, 0.7845]], "relaxed_in": "r²SCAN", "starting_structure": "a calculated one from the Alexandria database"}, "ground_state": {"method": "r²SCAN", "program": "dft", "energy_above_hull_meV_per_atom": 0, "magnetic_order": "none"}, "notes_on_the_results": {"notes": ["Every transition is moved up by 1.05 eV, which makes the least direct gap 4.12 eV, as in HSE06. The band gap in HSE06 is 3.92 eV, and without phonons nothing is absorbed between the two.", "The transition across r²SCAN's least direct gap, at a point near k = (0, 0.55, 0), is weak: its Kane energy 2|p|²/m is 0.06 eV, as a mean over polarisations. The first transition at that point whose mean Kane energy is 1 eV or more lies 2.12 eV higher.", "Some polarisation reaches 1 per μm at 4.15 eV, and at 4.26 eV all of them do, a spread of 0.11 eV. The first polarisation lies at 12° from c and the last at 61° from a, 77° apart.", "Up to 11 eV, the mean ε₂, smoothed by 0.1 eV, has 5 peaks, of which the lowest in energy and the most prominent are 2.1 at 4.7 eV, 5.3 at 6.5 eV, 5.3 at 7.8 eV and 4.9 at 8.6 eV.", "Spin–orbit coupling, which is left out, narrows the least direct gap by 0.18 eV, and may move the onsets by as much."]}, "run_times": {"this_property": ["HSE06 single point with band energies (10 atoms, 60 k-points, bands at 9 k-points): 2.0 min on 16 vCPUs (Intel Xeon).", "r²SCAN single point with independent-particle optics (10 atoms, 5×5×5 k-mesh, 98 bands, k·p interpolation between the k-points): 69 s on 4 vCPUs (Intel Xeon).", "r²SCAN single point with independent-particle optics (10 atoms, 5×5×5 k-mesh, 1 k-point for the optics, 40 empty bands): 32 s on 4 vCPUs (Intel Xeon).", "Together these used 39 vCPU-minutes."]}}